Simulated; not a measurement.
{"formula": "BiNiO3", "space_group": "P2_1/m", "property": "vacancy", "of": {"defect": "Ni vacancy", "site": ["Ni", "2d", 0.5, 0, 0.5], "charge": 0}, "method": {"name": "r²SCAN+U (U = 2.4 eV on Ni) supercell, relaxed in a fixed cell", "program": "dft", "known_error": ""}, "notes": ["It is in an antiferromagnetic supercell of 80 atoms that repeats every 10.6 Å.", "With a U, the energy of elemental Ni has a shift that is fitted to measured formation enthalpies.", "In the compound the chemical potential of Ni is at most its element's, and wherever it is lower, the vacancy costs less by as much.", "Only the neutral defect was calculated, though in a crystal with a gap a charged one may cost less.", "An element's sites are numbered in the order in which the structure lists them.", "The values leave out spin–orbit coupling.", "The remaining notes are on the crystal's structure and ground state.", "In our tests on oxides of divalent Mn or Ni, the gap in r²SCAN with a U was mostly too narrow, by up to 1.8 eV.", "r²SCAN+U can choose the wrong magnetic order, or give one to a crystal that really has none."], "caution": "Some of these results are doubtful; see the notes after them.", "structure": {"cell": {"a": 5.318, "b": 7.748, "c": 5.621, "beta": 90.49}, "sites": [["Bi", "2e", 0.0173, 0.25, 0.449], ["Bi", "2e", 0.4704, 0.25, 0.9333], ["Ni", "2a", 0, 0, 0], ["Ni", "2d", 0.5, 0, 0.5], ["O", "2e", 0.6121, 0.25, 0.5728], ["O", "2e", 0.8515, 0.25, 0.0304], ["O", "4f", 0.199, 0.0685, 0.7061], ["O", "4f", 0.3207, 0.0668, 0.1816]], "relaxed_in": "r²SCAN+U (U = 2.4 eV on Ni)", "starting_structure": "a calculated one from the Materials Project"}, "values": {"formation_energy_with_its_atom_put_in_its_element_eV": 2.99, "element_as": "Ni's fitted energy", "change_of_net_moment_muB": 0.0}, "ground_state": {"method": "r²SCAN+U", "program": "dft", "energy_above_hull_meV_per_atom": 33, "magnetic_order": "antiferromagnetic"}, "notes_on_the_results": {"notes": ["Of the sites that DFT relaxed, the cheapest is Ni2.", "Relaxing moves the nearest atoms: 6 O by 0.14 to 0.31 Å outwards. The distances that shorten by 0.4 Å or more, to under 3.6 Å, are 6 Bi–O from 2.80 to 2.34 Å, 2 Bi–O from 2.86 to 2.43 Å and 2 Ni–O from 3.92 to 3.50 Å.", "The crystal's gap in r²SCAN+U is 0.81 eV, and the vacancy leaves 2.0 empty states in it, about 0.5 eV above the valence band. Its filled levels lie up to about 0.1 eV above the valence band.", "If Ni's charge in the crystal is +2, as was assumed, its vacancy leaves two holes. A U can hold them on single atoms, so relaxations were started with them on chosen atoms, and with none chosen. In the lowest, no single atom with a U takes up much of them. Every start ended in that state. No start put a lone hole on a single anion. Other placements may be lower.", "The vacancy is set against the supercell relaxed without it, which lies 0.07 eV under the undistorted crystal. A learned potential (PET-OMat) gave DFT its first guesses, and found no other low minimum by pushing the atoms around this vacancy. Two further starting structures for DFT, on one of the sites, had a new bond between two of the vacancy's anions. Those gave no clearly lower form. Also relaxed: Ni1, 0.87 eV higher (its largest move is O's 0.42 Å and its shortest new contact is Bi–O at 2.31 Å); Ni2 from a starting structure with bonded anions, 1.42 eV higher (its largest move is O's 0.92 Å and its shortest new contact is O–O at 1.44 Å); Ni2 from a starting structure with bonded anions, 2.02 eV higher (its largest move is O's 1.57 Å and its shortest new contact is O–O at 1.43 Å)."]}, "run_times": {"this_property": ["The learned potential PET-OMat, relaxations of a supercell with a vacancy (79 atoms, 2 defect positions): 72 s on 16 vCPUs (Intel Xeon).", "r²SCAN+U relaxation in a fixed cell, 13 runs (16 k-points, spin-polarised): from 4.0 min (79 atoms, 7 steps) to 14 min (79 atoms, 9 steps) on 16 vCPUs (Intel Xeon), summing to 1.9 h.", "r²SCAN+U single point, 4 runs (spin-polarised): from 19 s (20 atoms, 64 k-points) to 6.7 min (79 atoms, 48 k-points) on 16 vCPUs (Intel Xeon), summing to 13 min.", "Together these used 35 vCPU-hours.", "Its runs, timed or not, include those on the perfect crystal, but not any shared ones behind its element's energy."]}}